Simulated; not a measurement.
{"formula": "BaSrMgSe3", "space_group": "Pnma", "property": "effective masses", "method": {"name": "r²SCAN+rVV10 without spin–orbit coupling or phonons, as the bare bands' conductivity masses, averaged over each edge's carriers at 300 K", "program": "The DFT code and BoltzTraP2 26.3.1", "known_error": "In our tests against HSE06 with spin–orbit coupling, r²SCAN's mean masses were 8% off for the electrons of 12 semiconductors and 13% off for the holes of nine, which were mostly too light."}, "notes": ["A carrier's mass is the harmonic mean over directions.", "The distance to the next band is the least at one k-point, among the states within 0.1 eV of the edge.", "The remaining notes are on the crystal's structure and ground state.", "The gap in r²SCAN+rVV10 is typically 20 to 30% too narrow, by our tests."], "values": {"electron_mass_mₑ": 0.45, "electron_masses_by_direction_mₑ": {"along b": 0.34, "along a": 0.46, "along c": 0.67}, "electron_density_of_states_mass_mₑ": 0.46, "effective_density_of_conduction_states_at_300_K_per_cm3": 7.9e+18, "conduction_bottom_at": "Γ", "distance_to_the_next_conduction_band_eV": 0.2, "hole_mass_mₑ": 1.1, "hole_masses_by_direction_mₑ": {"along c": 0.63, "along a": 1.4, "along b": 2.2}, "hole_density_of_states_mass_mₑ": 1.1, "effective_density_of_valence_states_at_300_K_per_cm3": 3.1e+19, "valence_top_at": "Γ", "distance_to_the_next_valence_band_eV": 0.02}, "structure": {"cell": {"a": 9.088, "b": 4.449, "c": 17.122}, "sites": [["Ba", "4c", 0.0786, 0.25, 0.2094], ["Sr", "4c", 0.2396, 0.25, 0.9563], ["Mg", "4c", 0.121, 0.25, 0.6286], ["Se", "4c", 0.0125, 0.25, 0.405], ["Se", "4c", 0.1848, 0.25, 0.7753], ["Se", "4c", 0.3731, 0.25, 0.564]], "relaxed_in": "r²SCAN+rVV10", "starting_structure": "a calculated one from the Open Quantum Materials Database"}, "ground_state": {"method": "r²SCAN+rVV10", "program": "dft", "energy_above_hull_meV_per_atom": 35, "magnetic_order": "none"}, "run_times": {"this_property": ["r²SCAN+rVV10 single point with band energies, 6 runs (24 atoms, 16 k-points): from 15 s (bands at 24 k-points) to 1.8 min (bands at 152 k-points) on 16 vCPUs, summing to 5.2 min.", "BoltzTraP2, band interpolation and Boltzmann transport (24 atoms, 8 bands, 339 irreducible k-points): 6 s on 4 vCPUs (AMD EPYC).", "Together these used 84 vCPU-minutes."]}}